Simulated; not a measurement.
{"formula": "MgTi2Pd4Zn", "space_group": "R-3m", "property": "electric field gradients and quadrupole couplings", "method": {"name": "r²SCAN", "program": "our DFT code", "known_error": "In our tests on 74 crystals, 83 quadrupole couplings of various elements lay typically 10% from the measured ones, and within 25% four times in five, though small ones can be far off."}, "notes": ["The gradients are for atoms at rest. Vzz is the tensor's principal value of largest size. A coupling is the size of eQVzz/h, for the isotope's tabulated quadrupole moment Q (Stone, IAEA, INDC(NDS)-0833, 2021). A site's number counts its element's sites in the structure's order."], "caution": "Some of these results are doubtful; see the notes after them.", "values": {"sites": {"Mg": {"Vzz_1e21_V_per_m2": -0.06, "asymmetry": 0.0, "isotope": "25Mg", "quadrupole_coupling_size_MHz": 0.313, "highest_NQR_line_MHz": 0.094}, "Ti": {"Vzz_1e21_V_per_m2": 0.25, "asymmetry": 0.0, "isotope": "49Ti", "quadrupole_coupling_size_MHz": 1.49, "highest_NQR_line_MHz": 0.319}, "Pd1": {"Vzz_1e21_V_per_m2": 1.81, "asymmetry": 0.0, "isotope": "105Pd", "quadrupole_coupling_size_MHz": 28.9, "highest_NQR_line_MHz": 8.67}, "Pd2": {"Vzz_1e21_V_per_m2": -2.1, "asymmetry": 0.0, "isotope": "105Pd", "quadrupole_coupling_size_MHz": 33.6, "highest_NQR_line_MHz": 10.1}, "Zn": {"Vzz_1e21_V_per_m2": -0.17, "asymmetry": 0.0, "Vzz_axis": "along c (towards a neighbouring Pd)", "isotope": "67Zn", "quadrupole_coupling_size_MHz": 0.497, "highest_NQR_line_MHz": 0.149}}}, "structure": {"cell": {"a": 4.408, "c": 21.626}, "sites": [["Mg", "3a", 0, 0, 0], ["Ti", "6c", 0, 0, 0.2479], ["Pd", "6c", 0, 0, 0.1253], ["Pd", "6c", 0, 0, 0.3761], ["Zn", "3b", 0, 0, 0.5]], "relaxed_in": "r²SCAN", "starting_structure": "a calculated one from the Alexandria database"}, "ground_state": {"method": "r²SCAN", "program": "our DFT code", "energy_above_hull_meV_per_atom": 43, "magnetic_order": "none"}, "notes_on_the_results": {"notes": ["The gradient at Pd1 and Pd2 is what is left of large parts that cancel. In our repeats of gradients over 0.3 × 10²¹ V/m² that passed our other checks, our DFT code's and VASP's sizes differed by over a quarter at 3 of 36 sites of Pd and 12 of 55 of Pt.", "At Mg, Ti, Pd1 and Pd2, a coarser mesh of k-points may change the gradient by up to a quarter, or by 0.04 × 10²¹ V/m² where it is small."]}, "run_times": {"this_property": ["Our DFT code, r²SCAN single point with electric field gradients, 2 runs (8 atoms): 11 s (1,728 k-points) and 20 s (4,000 k-points) on 16 vCPUs (AMD EPYC)."]}}